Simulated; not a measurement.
{"formula": "Na8GeAs4", "space_group": "Fd-3m", "property": "point defect", "of": {"defect": "interstitial Ge"}, "method": {"name": "r²SCAN supercell at one k-point, searched from several starting structures in PBEsol, corrected for its size, and set against HSE06's band edges", "program": "VASP 6.6.1, with our DFT code for the band edges and the permittivity, and pydefect 0.10.1 for the correction"}, "notes": ["Charges from +4 to −2 were calculated, in a supercell of 52 atoms whose images lie 9.7 Å apart. There, at one mean-value k-point, away from Γ, VASP relaxed 28 defect structures with PBEsol, and then, with r²SCAN, the best at each charge that the defect held. A relaxation stops, often at its first step in the second functional, once it is predicted to gain under 4 meV more in the first or 8 meV in the second, and that gain is counted. One that runs out of steps may have up to 50 meV left. The size correction (after Kumagai and Oba) uses a static permittivity of 10.3, from our DFT code's perturbation theory with r²SCAN. That functional gives this crystal a direct gap of only 0.44 eV, so the permittivity is a rough one, from a coarse k-mesh that avoids the points of high symmetry."], "caution": "Some of these results are doubtful; see the notes after them.", "structure": {"origin_choice": 2, "cell": {"a": 13.732}, "sites": [["Na", "16c", 0, 0, 0], ["Na", "48f", 0.3986, 0.125, 0.125], ["Ge", "8a", 0.125, 0.125, 0.125], ["As", "32e", 0.2304, 0.2304, 0.2304]], "relaxed_in": "r²SCAN", "starting_structure": "a guess, made by putting other elements into another crystal's structure, and relaxing or resizing it with learned potentials"}, "values": {"host_band_gap_eV": 0.71, "stable_charges": [2, 1, 0], "transition_levels": [{"charges": "+2/+1", "above_valence_band_eV": 0.62, "below_conduction_band_eV": 0.08, "kind": "shallow donor"}, {"charges": "+1/0", "above_valence_band_eV": 0.63, "below_conduction_band_eV": 0.08}], "formation_energy_with_fermi_level_at_valence_band_top_eV": {"+4": 0.63, "+3": 0.02, "+2": -0.06, "+1": 0.56, "0": 1.19, "-1": 2.52}, "formation_energy_with_fermi_level_in_mid_gap_eV": 0.65, "growth_for_these_energies": {"favours_the_defect": "most", "chemical_potentials_from_elements_at_0_K_eV": {"Ge": 0.0}, "in_equilibrium_with": ["elemental Ge"]}, "opposite_growth": {"chemical_potentials_from_elements_at_0_K_eV": {"Ge": -0.62}, "in_equilibrium_with": ["solid Na₃As from the Materials Project", "solid Na₅As₄ from the Materials Project"], "adds_to_formation_energy_eV": 0.62}}, "ground_state": {"method": "r²SCAN", "program": "our DFT code", "energy_above_hull_meV_per_atom": 0, "magnetic_order": "none"}, "notes_on_the_results": {"notes": ["Aligned by the mean electrostatic potential, HSE06's valence-band top lies 0.22 eV below r²SCAN's, and its conduction-band bottom 0.08 eV above r²SCAN's, whose gap is 0.40 eV with the supercell's settings. Unless it is said below, a deep level stays put while those edges move, so its depth changes by that edge's shift.", "The level (+2/+1) is shallow: no deeper state of its electron was found by a search that began in PBEsol, and a hydrogen-like model with a calculated band mass of 0.16 free-electron masses binds it by roughly 0.084 eV.", "At a charge of +2, it has 2 As at 2.37 to 2.59 Å, and one As atom has moved 1.0 Å towards it. At a charge of 0, it has 2 As at 2.43 to 2.63 Å, and 2 As atoms have moved 0.6 to 0.7 Å towards it.", "At a charge of +4 it or the atoms near it can rearrange, but the best such structure that was found misses being stable by 0.69 eV where it comes nearest: it has 2 As at 2.27 Å, and 2 As atoms have moved 0.7 to 0.8 Å towards it.", "With the Fermi level at the valence-band top, the formation energy is 4.43 eV at a charge of −2. By these runs that charge is never stable, and in a larger cell the defect may not keep it.", "With the Fermi level less than 0.03 eV above the valence-band top its energy is below zero, so it would form until it had pushed the Fermi level back.", "The size correction reaches 2.1 eV, so the energy at a charge of +4 is less sure. Only its likeliest places were calculated, so a lower one may have been missed. Only the nearest neighbours are listed, so longer bonds may be left out.", "The remaining notes are on the crystal's structure and ground state.", "In r²SCAN, a gap as narrow as this crystal's is often half the real one, or less."], "on_the_method": {"known_error": "This sort of defect wasn't checked systematically, but donors' levels deeper than 0.1 eV were 0.4 eV from measured ones on average, and anion vacancies' 0.6 eV; formation energies were 0.5 eV off for Schottky and Frenkel pairs, nearly all in halides, and a like calculation of neutral oxygen vacancies was 0.8 eV off."}}, "run_times": {"this_property": ["Our DFT code, r²SCAN single point (26 atoms, 16 k-points): 12 s on 4 vCPUs (Intel Xeon).", "Our DFT code, HSE06 single point with band energies (26 atoms, 3×3×3 k-mesh, bands at 1 k-point): 44 s on 32 vCPUs (AMD EPYC).", "Our DFT code, r²SCAN single point with band energies (26 atoms, 3×3×3 k-mesh, bands at 4 k-points): 25 s on 4 vCPUs (Intel Xeon).", "Our DFT code, r²SCAN DFPT permittivity and Born charges with their ground state (26 atoms, 16 k-points): 5.1 min on 16 vCPUs (AMD EPYC).", "Our DFT code, r²SCAN DFPT Γ-point phonons with their ground state (26 atoms, 16 k-points): 27 min on 16 vCPUs (Intel Xeon).", "pydefect, finite-size charge corrections, 30 runs: 1 to 3 s each on 4 vCPUs (AMD EPYC), summing to 57 s.", "Its runs, timed or not, include those on the perfect crystal, and any on an element, but not those behind its hull of competing phases."]}}